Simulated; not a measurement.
{"formula": "MgAl2VO6", "space_group": "P1", "property": "relaxed structure and formation energy", "method": {"name": "r²SCAN+U (U = 1 eV on V)", "program": "dft", "known_error": "On oxides and halides with a U in our tests, it missed measured formation enthalpies by 0.03 eV per atom and volumes by 1% on average. Its competing phases and elements may have used any of our builds. Put on one zero, their energies agreed within 0.13 meV per atom in nine of ten, but about one magnetic run in fifty ended in another state."}, "notes": ["A learned potential took the relaxation's first steps, and DFT finished it. No distortion of lower symmetry was looked for, except any that an order of spins or orbitals brings, so the crystal may be unstable against one.", "The hull is built from a list of measured and predicted phases of these elements, in the same method. Most of those were relaxed by a learned potential and then loosely by DFT, which in a few left the potential's cell as it was.", "The energies of the metals with a U, and of O₂, F₂ and Cl₂, each have a shift that is fitted to measured formation enthalpies.", "A label such as Al1 counts that element's sites, in the structure's order.", "The formation energy is relative to hcp Mg, fcc Al, V's fitted energy and O₂'s fitted energy.", "Our list of phases has no other structure of this formula, so none was compared.", "In our tests on six oxides and oxyhalides of Ti or V with one d electron, the gap in r²SCAN with a U was 0.1 to 0.7 eV too narrow in three, but about 0.8 too wide in the three whose measured gaps are only 0.1 to 0.2 eV.", "r²SCAN+U can choose the wrong magnetic order, or give one to a crystal that really has none.", "A U can give moments to a compound with one d electron that really has none, as it does the metal SrVO₃, and VO₂, whose ions really pair."], "caution": "Some of these results are doubtful; see the notes after them.", "structure": {"cell": {"a": 4.846, "b": 4.913, "c": 5.226, "alpha": 62.06, "beta": 89.72, "gamma": 60.77}, "sites": [["Mg", "1a", 0, 0, 0], ["Al", "1a", 0.2964, 0.4177, 0.8691], ["Al", "1a", 0.7873, 0.4323, 0.3655], ["V", "1a", 0.4945, 0.0099, 0.4767], ["O", "1a", 0.0834, 0.5019, 0.1658], ["O", "1a", 0.2113, 0.9071, 0.6589], ["O", "1a", 0.4263, 0.9114, 0.1669], ["O", "1a", 0.5815, 0.2409, 0.6605], ["O", "1a", 0.6723, 0.2536, 0.1719], ["O", "1a", 0.9081, 0.5393, 0.6516]], "relaxed_in": "r²SCAN+U (U = 1 eV on V)", "before_relaxation": {"source": "a calculated one from the Alexandria database", "space_group": "P1", "cell": {"a": 4.908, "b": 4.976, "c": 5.289, "alpha": 62.02, "beta": 89.63, "gamma": 60.69}, "sites": [["Mg", "1a", 0, 0, 0], ["Al", "1a", 0.2938, 0.4207, 0.8657], ["Al", "1a", 0.7869, 0.4328, 0.3656], ["V", "1a", 0.4939, 0.0129, 0.4741], ["O", "1a", 0.0817, 0.5025, 0.165], ["O", "1a", 0.2086, 0.9061, 0.6597], ["O", "1a", 0.4264, 0.9121, 0.1656], ["O", "1a", 0.5801, 0.2436, 0.6601], ["O", "1a", 0.6719, 0.2546, 0.172], ["O", "1a", 0.9084, 0.5376, 0.6518]]}}, "values": {"formation_energy_eV_per_atom": -3.021, "energy_above_hull_meV_per_atom": 57, "band_gap_eV": 1.4, "gap_is_direct": false, "least_direct_gap_eV": 1.49, "density_g_per_cm3": 4.07, "volume_Å3_per_atom": 9.18, "magnetic_order": "ferromagnetic", "kind_of_order_is_decided_in_this_method": true, "net_moment_μB_per_formula_unit": 1.0, "dimensions_of_bonding": 3, "is_polar": true, "nearest_neighbours_Å": {"V–O": 1.81, "Al–O": 1.84, "Mg–O": 1.99}, "neighbours": {"Mg": "6 O at 1.99 to 2.21 Å [MgO₆ octahedron, uneven bonds, angles 75 to 109°]", "Al1 and Al2": "6 O at 1.84 to 2.09 Å [AlO₆ octahedron, uneven bonds, angles 79 to 100°]", "V": "6 O at 1.81 to 2.02 Å [VO₆ octahedron, uneven bonds, angles 77 to 105°]", "O1, O3, O4, O5 and O6": "2 Al at 1.84 to 1.97 Å, 1 Mg at 1.99 to 2.21 Å and 1 V at 1.93 to 2.02 Å", "O2": "1 V at 1.81 Å, 2 Al at 1.93 and 2.09 Å and 1 Mg at 2.17 Å"}, "shortest_distances_of_other_pairs_Å": {"Al–V": 2.68, "Mg–Al": 2.8, "Mg–V": 3.49, "Al–Al": 3.54}, "lowest_mixture_of_other_formulas": [{"formula": "Al2O3", "space_group": "R-3c", "share_of_atoms": 0.3, "formation_energy_eV_per_atom": -3.397, "structure_is_from": "the Materials Project"}, {"formula": "MgAl2O4", "space_group": "Fd-3m", "share_of_atoms": 0.28, "formation_energy_eV_per_atom": -3.339, "structure_is_from": "the Materials Project"}, {"formula": "Mg3V2O8", "space_group": "Cmce", "share_of_atoms": 0.26, "formation_energy_eV_per_atom": -2.774, "structure_is_from": "the Materials Project"}, {"formula": "V3O5", "space_group": "P-1", "share_of_atoms": 0.16, "formation_energy_eV_per_atom": -2.519, "structure_is_from": "the Materials Project"}], "energy_above_that_mixture_meV_per_atom": 57}, "notes_on_the_results": {"notes": ["Through its 6 O, Mg shares a face with 1 Al, edges with 3 Al, and corners with 3 Al and 6 V. Through its 6 O, Al1 shares a face with 1 V, edges with 3 Mg, and corners with 6 Al (Al–O–Al 133 to 141°) and 3 V. Through its 6 O, Al2 shares a face with 1 Mg, edges with 3 V, and corners with 3 Mg and 6 Al (Al–O–Al 133 to 141°). Through its 6 O, V shares a face with 1 Al, edges with 3 Al, and corners with 6 Mg and 3 Al.", "Occupations of the d shells' natural orbitals, out of 1 for each spin, with U = 1 eV on V: V, majority 0.99, 0.37, 0.30, 0.21, 0.20 and minority 0.32, 0.29, 0.17, 0.16, 0.10.", "The electrons with a U may settle in several states, and this is the lowest that a search found in this cell.", "The band gap is indirect, from a point near k = (0.07, −0.14, 0.32) to the zone-boundary point k = (0.5, 0.5, 0). Both edges of the gap belong to the majority spin. The least direct gap within one spin lies at the zone-boundary point k = (0.5, 0, 0). Here k is in the reciprocal axes of the conventional cell."]}, "run_times": {"relaxation_and_ground_state": ["The learned potential PET-OMat, first guess at the structure, which DFT may not use (10 atoms): 10 s on 4 vCPUs (Intel Xeon).", "r²SCAN+U single point, 12 runs (10 atoms): from 9 s (120 k-points, light settings) to 39 s (144 k-points, spin-polarised, light settings) on 4 vCPUs (AMD EPYC), summing to 3.5 min.", "r²SCAN+U single point, 9 runs (spin-polarised): from 8 s (20 atoms, 60 k-points, light settings) to 1.9 min (40 atoms, 128 k-points) on 16 vCPUs (AMD EPYC), summing to 3.5 min.", "r²SCAN+U search for the lowest filling of the orbitals, 2 runs (10 atoms, 3×3×3 k-mesh, spin-polarised, light settings): 9 to 18 s each on 4 vCPUs (AMD EPYC).", "r²SCAN+U relaxation, 4 runs (spin-polarised): from 20 s (10 atoms, 120 k-points, 8 steps) to 37 s (20 atoms, 256 k-points, 2 steps) on 16 vCPUs (AMD EPYC), summing to 1.8 min.", "r²SCAN+U single point with band energies, 2 runs (10 atoms, 8×8×8 k-mesh, spin-polarised): 19 s (bands at 81 k-points) and 24 s (bands at 374 k-points) on 16 vCPUs (AMD EPYC).", "Together these used 1.9 vCPU-hours."]}}